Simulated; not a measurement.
{"material": "amorphous Si₅₃Al₃₃Mg₁₄ oxide", "family": "silicate glasses and oxynitrides", "design": {"base": "Si", "second": "Al", "second_percent": 33, "third": "Mg", "third_percent": 14, "fourth": null, "fourth_percent": 0, "nitrogen": 0}, "nominal_atomic_percent": {"Al": 12.24, "Mg": 5.19, "O": 62.89, "Si": 19.67}, "method": "One cell of this glass, which learned potentials quenched from the melt and DFT then relaxed. One cell's values scatter about the glass's. Springs kept the hot anions from pairing. So fast a quench leaves more disorder than a real glass has, and the composition may really crystallise or unmix. VASP then calculated the cells in r²SCAN+rVV10 at one k-point, without spin. A cell counts as relaxed if no force is over 0.15 eV/Å. A learned potential proposes how the ions follow a strain or a field, and directions in which it slides are pinned. That can leave one cell's modulus a fifth too high. The moduli are Voigt's averages, an upper bound. Neighbours are counted within 1.32 times the cation's usual distance to its three nearest anions, and their means are over the cations. The mean bond length averages each kind of bond's median. The formation energy is from the elements' crystals and molecules, whose runs had their own cutoff and k-meshes, with no correction. The electrons' responses are plain r²SCAN's. The spectrum is of independent electrons on a finer mesh, with the empty bands raised by HSE06's shift. Tauc's line is fitted where α is 30,000 to 200,000 per cm, and no gap is given where it ends well below the cells' lowest transitions. The index is at 633 nm, from ε∞ in a finite field, with that spectrum's dispersion.", "check_against_measurements": {"summary": "Against measurements on dense films and bulk glasses of oxides and oxynitrides, this method's mean error, and its root-mean-square error in a change, were: density 1% low and 5% (45 cases); Young's modulus 18% low and 21% (29 cases); index 1% high and 3% (34 cases); dielectric constant κ 3% low and 37% (76 cases); Tauc gap 13% low and 23% (31 cases, and 1 with no value). Over amorphous materials of all sorts, they were 1% high and 2% for 50 bond lengths, and 1% high and 13% for 53 coordination numbers. No formation energy or thermal conductivity was compared.", "properties": {"density": {"bar": "met", "least_change_taken_as_resolved": "12%"}, "Young's modulus": {"bar": "missed, with an error in a change of 21% (23% among films), against a bar of 11% and 64% for predicting no change", "least_change_taken_as_resolved": "26%"}, "refractive index": {"bar": "missed, with an error in a change of 4.1% among films, against a bar of 3.5% and 19% for predicting no change", "least_change_taken_as_resolved": "7%"}, "dielectric constant κ": {"bar": "missed, with an error in a change of 37% (45% among films), against a bar of 15% and 90% for predicting no change", "least_change_taken_as_resolved": "57%"}, "Tauc gap": {"bar": "missed, with an error in a change of 23%, against a bar of 9% and 39% for predicting no change", "least_change_taken_as_resolved": "26%"}, "mean bond length": {"bar": "missed, with an error in a change of 2.7% among films, against a bar of 2% and 22% for predicting no change", "least_change_taken_as_resolved": "4%"}, "mean coordination number": {"bar": "missed, with an error in a change of 13% (15% among films), against a bar of 10% and 69% for predicting no change", "least_change_taken_as_resolved": "17%"}}}, "atoms_in_the_cell": {"Al": 12, "Mg": 5, "O": 63, "Si": 20}, "density_g_per_cm3": 2.506, "youngs_modulus_gpa": 86.177, "mean_coordination": 4.162, "mean_bond_length_angstrom": 1.738, "formation_energy_ev_per_atom": -3.039, "bulk_modulus_gpa": 60.548, "shear_modulus_gpa": 34.122, "failures": [], "structure_from_the_learned_potential": {"cubic_cell_side_angstrom": 11.041, "positions_angstrom": {"Al": [[0.485, 7.906, 9.48], [7.38, 8.501, 4.953], [3.503, 5.447, 4.693], [4.164, 3.004, 2.682], [8.652, 3.606, 9.223], [11.036, 5.246, 7.789], [2.095, 0.75, 7.331], [8.551, 0.564, 6.079], [10.318, 8.162, 3.5], [2.424, 7.091, 7.648], [8.021, 3.969, 1.155], [6.35, 9.781, 10.376]], "Mg": [[0.43, 9.028, 6.686], [6.65, 8.115, 8.203], [4.358, 8.836, 2.957], [0.436, 6.845, 0.744], [2.896, 0.28, 3.253]], "O": [[5.143, 9.266, 9.044], [0.708, 4.805, 1.205], [2.367, 4.363, 5.329], [5.43, 2.868, 6.2], [0.895, 0.618, 3.545], [4.303, 6.553, 10.535], [2.458, 8.102, 6.265], [5.029, 6.901, 2.133], [7.353, 3.078, 8.259], [4.541, 4.654, 3.362], [10.529, 9.561, 2.457], [3.187, 5.728, 8.358], [0.523, 8.308, 4.755], [10.45, 1.012, 1.348], [0.356, 4.23, 3.702], [0.563, 2.354, 5.5], [6.356, 0.103, 0.385], [10.48, 9.198, 8.599], [6.59, 4.746, 1.737], [5.963, 8.462, 0.4], [0.608, 6.942, 7.864], [1.015, 10.915, 6.172], [3.831, 1.989, 4.065], [5.109, 0.341, 5.408], [3.292, 10.66, 7.791], [9.81, 0.378, 4.927], [6.59, 6.168, 4.082], [5.92, 9.114, 4.096], [9.971, 2.459, 9.831], [2.787, 6.875, 3.953], [2.825, 9.466, 3.982], [5.318, 2.18, 1.708], [2.582, 3.076, 2.005], [4.47, 10.728, 2.254], [1.034, 1.316, 8.572], [7.131, 4.774, 6.281], [2.478, 8.426, 8.822], [9.079, 0.126, 7.656], [3.09, 1.861, 6.521], [7.879, 2.133, 5.9], [8.245, 2.304, 0.585], [2.979, 4.401, 10.821], [1.741, 10.651, 1.538], [10.94, 4.822, 6.155], [8.831, 8.052, 4.278], [3.124, 10.298, 10.413], [4.695, 5.933, 5.862], [0.909, 8.757, 0.023], [7.713, 9.537, 9.205], [9.373, 0.012, 10.325], [1.59, 6.507, 10.278], [8.374, 4.748, 10.613], [10.065, 6.969, 10.318], [6.716, 0.462, 3.142], [7.506, 6.831, 9.242], [6.814, 7.471, 6.31], [3.334, 8.416, 1.142], [7.45, 10.295, 5.501], [9.282, 4.438, 2.208], [0.784, 4.004, 8.711], [1.202, 2.536, 10.897], [9.418, 5.116, 8.515], [10.739, 6.664, 2.555]], "Si": [[9.466, 1.388, 0.106], [8.801, 6.131, 9.729], [0.607, 2.587, 9.395], [6.213, 10.704, 4.453], [4.704, 7.552, 0.652], [6.961, 3.184, 6.679], [2.164, 8.182, 4.672], [0.828, 3.938, 5.215], [0.269, 0.836, 5.063], [3.55, 9.668, 8.965], [2.983, 5.764, 9.953], [5.724, 0.619, 1.78], [0.234, 10.93, 2.192], [10.715, 5.001, 2.515], [1.878, 3.701, 0.739], [4.365, 1.804, 5.607], [5.794, 5.602, 2.785], [6.28, 6.01, 5.707], [2.26, 9.522, 0.481], [9.194, 10.221, 8.93]]}}, "structure_relaxed_by_dft": {"cubic_cell_side_angstrom": 11.012, "positions_angstrom": {"Al": [[0.495, 7.877, 9.455], [7.353, 8.482, 4.946], [3.483, 5.434, 4.679], [4.155, 3.003, 2.675], [8.61, 3.589, 9.223], [10.984, 5.228, 7.758], [2.083, 0.739, 7.303], [8.526, 0.569, 6.06], [10.286, 8.131, 3.495], [2.421, 7.062, 7.626], [7.983, 3.955, 1.155], [6.35, 9.763, 10.345]], "Mg": [[0.425, 8.987, 6.67], [6.626, 8.105, 8.18], [4.348, 8.823, 2.942], [0.435, 6.826, 0.743], [2.892, 0.292, 3.232]], "O": [[5.139, 9.24, 9.024], [0.706, 4.784, 1.194], [2.349, 4.355, 5.332], [5.411, 2.875, 6.181], [0.899, 0.623, 3.541], [4.301, 6.533, 10.508], [2.468, 8.068, 6.245], [5.011, 6.899, 2.134], [7.313, 3.061, 8.255], [4.518, 4.649, 3.355], [10.505, 9.528, 2.454], [3.19, 5.701, 8.33], [0.523, 8.281, 4.744], [10.413, 1.021, 1.362], [0.368, 4.182, 3.677], [0.543, 2.342, 5.515], [6.365, 0.12, 0.375], [10.464, 9.165, 8.565], [6.564, 4.751, 1.725], [5.956, 8.456, 0.405], [0.608, 6.914, 7.837], [1.012, 10.868, 6.151], [3.818, 1.989, 4.054], [5.091, 0.346, 5.397], [3.287, 10.626, 7.756], [9.776, 0.371, 4.9], [6.578, 6.156, 4.076], [5.901, 9.088, 4.085], [9.941, 2.45, 9.799], [2.774, 6.854, 3.923], [2.821, 9.454, 3.967], [5.33, 2.194, 1.714], [2.573, 3.039, 2.002], [4.472, 10.711, 2.247], [1.013, 1.288, 8.539], [7.122, 4.769, 6.277], [2.476, 8.396, 8.799], [9.075, 0.139, 7.631], [3.07, 1.865, 6.511], [7.861, 2.14, 5.883], [8.21, 2.3, 0.56], [2.98, 4.379, 10.801], [1.738, 10.635, 1.534], [10.877, 4.817, 6.121], [8.813, 8.025, 4.297], [3.12, 10.286, 10.377], [4.677, 5.923, 5.843], [0.907, 8.737, 0.016], [7.704, 9.521, 9.173], [9.383, 0.0, 10.303], [1.59, 6.483, 10.25], [8.348, 4.741, 10.596], [10.044, 6.949, 10.286], [6.721, 0.459, 3.134], [7.475, 6.823, 9.225], [6.791, 7.459, 6.302], [3.325, 8.403, 1.137], [7.427, 10.268, 5.497], [9.25, 4.408, 2.204], [0.776, 3.986, 8.667], [1.199, 2.512, 10.857], [9.376, 5.093, 8.494], [10.709, 6.637, 2.554]], "Si": [[9.442, 1.382, 0.105], [8.77, 6.117, 9.706], [0.599, 2.57, 9.356], [6.194, 10.68, 4.444], [4.697, 7.541, 0.647], [6.938, 3.183, 6.672], [2.165, 8.166, 4.655], [0.812, 3.922, 5.203], [0.263, 0.828, 5.054], [3.546, 9.642, 8.936], [2.985, 5.737, 9.927], [5.73, 0.629, 1.774], [0.232, 10.906, 2.192], [10.684, 4.973, 2.508], [1.872, 3.673, 0.736], [4.346, 1.809, 5.597], [5.773, 5.599, 2.781], [6.265, 5.998, 5.7], [2.254, 9.507, 0.474], [9.188, 10.196, 8.9]]}}, "run_times": ["melt and quench on the learned potential PET-MAD-S 1.6 (with VASP's single points, to correct its pressure), 6 runs (97 to 100 atoms): 5,001 to 7,138 s each on 4 vCPUs (AMD EPYC).", "r²SCAN+rVV10 relaxation in VASP, 6 runs (97 to 100 atoms): 195 to 387 s each on 16 vCPUs (AMD EPYC, Intel Xeon).", "r²SCAN response to a field in VASP, 4 runs (97 to 100 atoms): 405 to 1,114 s each on 16 vCPUs (AMD EPYC, Intel Xeon).", "r²SCAN response to a field in VASP (again, by damped steps, as the Born charges had missed their sum rule) (100 atoms): 1,058 s on 16 vCPUs (Intel Xeon).", "r²SCAN+rVV10 force constants in VASP, 4 runs (97 to 100 atoms): 223 to 384 s each on 16 vCPUs (AMD EPYC, Intel Xeon).", "r²SCAN+rVV10 elastic constants in VASP, 6 runs (97 to 100 atoms): 590 to 963 s each on 16 vCPUs (AMD EPYC, Intel Xeon).", "HSE06 levels in VASP, 4 runs (97 to 100 atoms): 101 to 153 s each on 16 vCPUs (AMD EPYC, Intel Xeon).", "r²SCAN optical spectrum in VASP, 4 runs (97 to 100 atoms): 390 to 516 s each on 16 vCPUs (AMD EPYC, Intel Xeon)."]}